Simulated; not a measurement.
{"formula": "Fe2CoGa", "space_group": "F-43m", "property": "relaxed structure and ground state", "method": {"name": "vdW-DF-cx", "program": "VASP 6.6.1", "in_general": "The crystal is relaxed with density functional theory in VASP, a plane-wave PAW code, using vdW-DF-cx, a nonlocal van der Waals functional, with spin. DFT starts from a learned potential's guess (PET-MAD or PET-OMat) where that lies near the starting structure, and from the starting structure too where the guess goes far. A few collinear magnetic orders are tried wherever a moment survives, and the relaxation keeps the starting symmetry unless such an order lowers it. All this is at 0 K, for perfectly ordered crystals, without zero-point energy, spin–orbit coupling or a Hubbard U. VASP gives the energies, forces and stresses, and our own optimiser moves the atoms and the cell, with the stress corrected for the finite cutoff.", "caveats": ["This functional's exchange is a GGA's, which makes a magnetic insulator's gap far too narrow, or closes it. In our test rev-vdW-DF2 gave NiCl₂ 1.0 eV, where HSE06 gave 4.2."]}, "notes": ["This functional's exchange is a GGA's, which makes a magnetic insulator's gap far too narrow, or closes it. In our test rev-vdW-DF2 gave NiCl₂ 1.0 eV, where HSE06 gave 4.2."], "structure": {"cell": {"a": 5.653}, "sites": [["Fe", "4a", 0, 0, 0], ["Fe", "4c", 0.25, 0.25, 0.25], ["Co", "4b", 0.5, 0.5, 0.5], ["Ga", "4d", 0.75, 0.75, 0.75]], "relaxed_in": "vdW-DF-cx", "starting_structure": "a calculated one from the Materials Project", "before_relaxation": {"space_group": "F-43m", "cell": {"a": 5.711}, "sites": [["Fe", "4a", 0, 0, 0], ["Fe", "4c", 0.25, 0.25, 0.25], ["Co", "4b", 0.5, 0.5, 0.5], ["Ga", "4d", 0.75, 0.75, 0.75]]}}, "values": {"volume_Å3_per_atom": 11.29, "density_g_per_cm3": 8.84, "formation_energy_eV_per_atom": -0.158, "band_gap_eV": 0.0, "magnetic_order": "ferromagnetic", "net_spin_moment_μB_per_formula_unit": 5.06, "largest_atomic_spin_moment_μB": 2.56}, "notes_on_the_results": {"notes": ["Relaxed Fe₂CoGa: space group F-43m, 4 atoms in the primitive cell, 11.29 Å³ per atom, 8.84 g/cm³", "Neighbours: Fe1 has 4 Fe at 2.45 Å, 4 Ga at 2.45 Å and 6 Co at 2.83 Å. Fe2 has 4 Fe at 2.45 Å, 4 Co at 2.45 Å and 6 Ga at 2.83 Å. Co has 10 Fe (4 at 2.45 and 6 at 2.83 Å) and 4 Ga at 2.45 Å. Ga has 10 Fe (4 at 2.45 and 6 at 2.83 Å) and 4 Co at 2.45 Å. The shortest Co–Co distance is 4.00 Å and Ga–Ga 4.00 Å.", "Formation energy: −0.158 eV per atom, from ferromagnetic bcc Fe (space group Im-3m), ferromagnetic hcp Co (space group P6_3/mmc) and α-Ga (space group Cmce).", "Magnetism: ferromagnetic, with a net moment of 5.06 μB per formula unit (μ₀M = 1.305 T). The moments within atomic spheres, whose radii are about 0.4 of each atom's shortest bond and so grow with it, are Fe1 1.61, Fe2 2.56, Co 1.06, Ga −0.05 μB.", "This is the lowest state found from 16 collinear starts (one more did not converge). On the structure relaxed from parallel spins, rougher runs with fewer k-points give the states these energies in meV per Fe or Co atom, by the share of pairs that are opposed: parallel, 0; 1/4 of Fe1–Fe2 at 2.45 Å and 1/3 of Co–Fe1 at 2.83 Å (0.8 μB on Co), +81; 1/4 of Fe1–Fe2 at 2.45 Å and half of Co–Fe1 at 2.83 Å (0.8 μB on Co), +85. With each relaxed and with the full k-points, the best other state lies 83 meV per Fe or Co atom higher. The list leaves out further states, from +121 up.", "Band gap (vdW-DF-cx): none, so it is a metal. The density of states at the Fermi level, averaged over about 0.1 eV, is 0.80 per eV per atom. Its spin polarisation is 44%, in favour of the minority spin."]}, "run_times": {"this_calculation": ["The learned potential PET-OMat, first guess at the structure, which DFT may not use (4 atoms): 11 s on 4 vCPUs (AMD EPYC).", "VASP, vdW-DF-cx single point, 19 runs: from 25 s (4 atoms, 5×5×5 k-mesh, spin-polarised, light settings) to 48 min (8 atoms, 256 k-points, spin-polarised, light settings) on 16 vCPUs, summing to 2.0 h.", "VASP, vdW-DF-cx single point (16 atoms, 128 k-points, spin-polarised, light settings): 79 min on 32 vCPUs (AMD EPYC).", "The learned potential PET-OMat, finite-difference Hessian to precondition DFT's relaxation, 5 runs: from 6 s (4 atoms) to 12 s (8 atoms) on 4 vCPUs (AMD EPYC), summing to 46 s.", "VASP, vdW-DF-cx relaxation, 6 runs (spin-polarised, 3 steps): from 98 s (4 atoms, 432 k-points) to 15 min (8 atoms, 500 k-points) on 16 vCPUs, summing to 43 min.", "VASP, vdW-DF-cx single point, with its SCF unconverged, 2 runs (4 atoms, 8×8×8 k-mesh, spin-polarised, light settings): 13 to 16 min each on 16 vCPUs.", "VASP, check of an input that wasn't run, unfinished: 2 s on 16 vCPUs (Intel Xeon).", "VASP, vdW-DF-cx single point with band energies (4 atoms, 13×13×13 k-mesh, bands at 96 k-points, spin-polarised): 2.0 min on 16 vCPUs (AMD EPYC).", "Together these used 94 vCPU-hours."]}}